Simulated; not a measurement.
{"formula": "Hf3RhIrCuAl3", "space_group": "P-6", "property": "plasma frequency and Fermi velocity", "method": {"name": "r²SCAN", "program": "The DFT code and BoltzTraP2 26.3.1", "known_error": "In our tests on 28 metals, its plasma frequencies missed the measured ones by 13% in the median and were mostly too high, most of all in the magnets Fe and FeSn, at 1.7 and 2.6 times the measured."}, "notes": ["BoltzTraP2 interpolated the bands from 406 irreducible k-points. The sums over the Fermi surface are at 300 K, without spin–orbit coupling. The plasma frequency is Drude's, unscreened. All electrons are taken to have one mean free path λ, which isn't calculated. Correlations that make electrons heavier are left out."], "caution": "Some of these results are doubtful; see the notes after them.", "values": {"plasma_frequency_eV": 3.44, "rms_fermi_velocity_1e5_m_per_s": 5.67, "resistivity_times_mean_free_path_1e-16_ohm_m2": 25.5, "lowest_plasma_frequency_eV": 1.38, "highest_plasma_frequency_eV": 5.63, "resistivity_times_mean_free_path_along_best_axis_1e-16_ohm_m2": 10.1, "resistivity_times_mean_free_path_along_worst_axis_1e-16_ohm_m2": 110}, "structure": {"cell": {"a": 7.181, "c": 3.351}, "sites": [["Hf", "3j", 0.0672, 0.3332, 0], ["Rh", "1b", 0, 0, 0.5], ["Ir", "1d", "1/3", "2/3", 0.5], ["Cu", "1e", "2/3", "1/3", 0], ["Al", "3k", 0.41, 0.3327, 0.5]], "relaxed_in": "r²SCAN", "starting_structure": "a calculated one from the Open Quantum Materials Database"}, "ground_state": {"method": "r²SCAN", "program": "dft", "energy_above_hull_meV_per_atom": 8, "magnetic_order": "none"}, "notes_on_the_results": {"notes": ["The plasma frequency is 1.38 eV in the ab plane and 5.63 along c, with a root mean square of 3.44. On their own k-mesh, these sums have 0.23 states per eV and atom at the Fermi level.", "The resistivity times λ is 110 × 10⁻¹⁶ Ω m² in the ab plane and 10.1 along c, with a harmonic mean of 25.5.", "Its free electrons move almost only along one direction. Such a metal often opens a gap by a Peierls distortion, which needs a larger cell or less symmetry than the relaxation allows."]}, "run_times": {"this_property": ["r²SCAN single point with band energies (9 atoms, 432 k-points, bands at 72 k-points): 29 s on 4 vCPUs (AMD EPYC).", "r²SCAN single point with band energies, 4 runs (9 atoms, 432 k-points): from 11 s (bands at 165 k-points) to 21 s (bands at 406 k-points) on 16 vCPUs (AMD EPYC), summing to 70 s.", "BoltzTraP2, band interpolation and Boltzmann transport, 3 runs (9 atoms, 5 bands): from 4 s (72 irreducible k-points) to 6 s (406 irreducible k-points) on 4 vCPUs (AMD EPYC), summing to 14 s.", "Together these used 22 vCPU-minutes."]}}